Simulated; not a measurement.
{"material": "amorphous SiO₂/largely crystalline HfO₂ with an oxide layer of 75% Lu and 25% Pm", "family": "dipole layers between amorphous silica and largely crystalline hafnia", "design": {"dopant": "Pm", "codopant": "Lu", "share": 75}, "added_cations_1e14_per_cm2": {"Lu": 5.44, "Pm": 1.81}, "method": "Learned potentials made this structure. NEP89 quenched the two films, and PET-MAD relaxed them, and then, with every mass set to 25 u, melted the middle of the stack at 5000 K, held it at 3200 K for 4.5 ps, cooled it to 1400 K in 9 ps and then to 100 K, and relaxed it. r²SCAN in our DFT code at 500 eV (PAW, Γ point, dipole correction) then relaxed it for up to 12 steps, towards 0.12 eV/Å. Atoms tagged 0 stayed where the potentials put them, and those tagged 2 moved as one body. The undoped stacks' and crystalline oxides' values were calculated beforehand in our DFT code, with the same PAW files. A threshold shift is the vacuum step of a blank, which is the same stack with a layer of HfO₂, less this stack's. The learned potential is poor for open 4f shells, so it melted La in place of Pm, and only the DFT relaxation tells the two apart. There Pm is trivalent, with its 4f electrons held in the core, so their levels are left out of the gap.", "check_against_measurements": "This method missed its check: for six elements, differences between mean shifts were 0.32 V off, where 0.25 was allowed and predicting no change gives 0.44. That supports a large change's direction, and not its size. The other quantities are unchecked. No measured shift was compared for Lu. No measured shift was compared for Pm.", "limits": "There is no silicon channel, gate metal or fixed charge, and the layer was put at the interface by hand. The potentials have no explicit long-range electrostatics. PET-MAD's energies favour large dipoles more than r²SCAN's do, so it probably exaggerates differences between layers. The slab's free faces can set its gap. The melt's height is fixed by an assumed volume for each oxide, which the added thickness mostly repeats.", "note": "This is one small glass. Its step scatters from glass to glass by 0.6 to 1.2 V, depending on the layer, so only the mean of many is a prediction. A state's shares are as our DFT code divides it among the atoms, and another division would give other shares.", "caution": "Some of these results are doubtful; see the notes after them.", "zero_of_the_shifts": "The blank only adds HfO₂ to HfO₂, which should shift nothing, yet its vacuum step lies 0.26 ± 0.05 V from that of the stack with no layer, for an unknown cause. So the zero of these shifts is unsure by about that much, and those from the blank were mostly more negative than the measured ones.", "threshold_shift_of_all_cells_V": {"mean": -0.288, "standard_error": 0.068, "cells": 128, "mean_from_the_stack_with_no_layer": -0.024}, "r2SCAN": {"vacuum_step_hafnia_less_silica_eV": -1.177, "slab_gap_eV": 3.712, "highest_filled_state_shares": {"Si": 0.02, "O": 0.9, "Hf": 0.0, "Lu": 0.07, "Pm": 0.0}, "lowest_empty_state_shares": {"Si": 0.0, "O": 0.39, "Hf": 0.61, "Lu": 0.0, "Pm": 0.0}, "threshold_shift_V": -0.905, "largest_force_left_eV_per_angstrom": 0.283, "dopants": {"Lu": {"effective_coordination_number": 5.37, "oxygen_bond_angstrom": 2.216, "share_of_its_oxygens_on_Si": 0.54, "share_of_its_oxygens_on_Hf": 0.46}, "Pm": {"effective_coordination_number": 4.13, "oxygen_bond_angstrom": 2.302, "share_of_its_oxygens_on_Si": 0.44, "share_of_its_oxygens_on_Hf": 0.44}}, "Si_O_Si_bridges": 40, "oxygens_on_one_Si": 16, "O_O_bonds": 0}, "structure_from_the_learned_potentials": {"cell_angstrom": [10.5, 10.5, 29.0], "elements": "Si Si Si O O Si O Si O O O O O Si O Si O Si O O O Si O O Si O O O O O Si Si Si O Si Si O Si O O O O Si O Si O O O O O Si Si O O O Si Si O O O Si O O Si O O O O O O O O Hf O O O Hf O O O O O O O O O O O Hf Hf O O O O Hf O Hf Hf Hf Hf Hf O O O O Hf O Hf O Hf Hf O O O O Hf O O Hf O Hf Hf Hf O O Hf Hf O Hf Hf O O O O Hf O O O O O O O O O O Lu O O O Lu Lu O Pm O Lu O O O Lu Lu O Pm O O", "tags": "10000010011110101010001000001111110011000001101000111111111011110110100012221221221222211111122111212121121212221121112221122111221221211122122111111111111111111111", "positions_angstrom": [[8.426, 10.034, 15.81], [4.351, 6.326, 8.738], [2.448, 8.462, 7.889], [2.838, 4.144, 6.049], [7.627, 9.33, 5.191], [5.653, 1.527, 7.638], [5.11, 0.85, 9.012], [7.677, 0.293, 5.886], [6.146, 0.677, 6.319], [1.084, 2.835, 14.886], [8.183, 7.544, 13.235], [4.126, 5.977, 10.307], [0.127, 6.433, 18.178], [7.079, 5.138, 5.991], [8.504, 9.787, 11.694], [1.261, 4.443, 6.299], [0.02, 7.047, 10.47], [0.442, 7.311, 6.24], [3.662, 8.126, 13.034], [1.574, 8.473, 6.506], [0.241, 3.421, 5.498], [9.214, 2.897, 5.814], [6.132, 9.078, 12.601], [8.537, 1.519, 5.155], [8.112, 7.9, 5.821], [5.745, 7.101, 8.58], [7.882, 7.853, 7.442], [10.353, 6.924, 7.69], [9.363, 4.171, 9.564], [1.772, 9.991, 14.7], [10.458, 7.832, 9.102], [9.368, 10.211, 10.41], [7.717, 9.033, 12.938], [9.373, 9.007, 9.308], [7.291, 6.694, 8.431], [4.309, 4.074, 6.727], [4.13, 0.294, 12.946], [0.955, 9.864, 16.11], [3.362, 9.729, 8.237], [4.557, 2.524, 7.04], [8.149, 4.062, 5.43], [8.451, 0.153, 7.303], [8.473, 1.536, 8.172], [0.405, 0.058, 10.765], [3.884, 10.418, 9.604], [7.405, 5.312, 7.583], [1.421, 8.501, 9.095], [3.285, 7.091, 7.803], [7.002, 2.208, 8.242], [9.685, 7.836, 5.387], [4.546, 9.354, 12.4], [8.446, 5.022, 10.591], [8.001, 6.42, 9.831], [1.396, 6.425, 12.722], [7.152, 4.368, 11.268], [10.182, 3.648, 15.266], [1.367, 1.372, 10.77], [8.786, 1.059, 9.68], [9.429, 5.377, 11.857], [4.376, 4.826, 8.162], [0.458, 5.936, 11.539], [7.611, 0.714, 16.586], [1.194, 4.795, 10.594], [0.475, 3.945, 9.395], [0.984, 4.418, 7.918], [2.87, 1.019, 10.187], [1.474, 1.924, 12.231], [9.368, 2.627, 7.412], [0.472, 4.735, 16.295], [7.318, 6.586, 5.257], [1.026, 5.926, 5.661], [5.529, 4.662, 5.802], [1.106, 10.004, 19.679], [3.845, 6.415, 22.023], [6.332, 1.168, 23.782], [3.845, 9.914, 22.024], [6.501, 2.654, 19.747], [6.374, 6.415, 21.825], [1.127, 6.411, 21.846], [5.571, 4.674, 20.061], [6.331, 4.666, 23.779], [3.532, 1.161, 23.843], [5.189, 2.643, 18.212], [8.772, 8.162, 23.845], [1.086, 4.661, 23.802], [6.332, 8.171, 23.775], [9.101, 2.908, 22.03], [7.596, 8.442, 19.421], [6.19, 9.974, 19.678], [3.917, 8.039, 18.096], [5.138, 8.148, 20.117], [4.746, 10.039, 18.139], [5.365, 6.517, 18.094], [6.374, 9.922, 21.821], [2.384, 6.412, 23.426], [2.974, 5.594, 14.76], [1.409, 6.436, 19.707], [2.472, 3.982, 15.933], [10.219, 1.159, 22.325], [9.638, 4.593, 18.075], [7.625, 9.913, 23.41], [2.39, 8.388, 19.4], [1.128, 9.913, 21.844], [9.134, 3.046, 16.393], [4.448, 4.478, 16.552], [2.383, 2.91, 23.425], [10.045, 9.854, 18.448], [10.216, 4.659, 22.328], [7.012, 5.138, 15.566], [7.624, 6.412, 23.412], [2.383, 9.912, 23.426], [9.101, 9.91, 22.028], [10.486, 8.082, 20.205], [0.001, 4.689, 20.082], [6.376, 2.911, 21.822], [1.437, 2.914, 19.786], [2.506, 1.151, 19.523], [0.02, 1.214, 20.249], [7.624, 2.909, 23.411], [3.532, 8.162, 23.842], [4.963, 4.664, 22.306], [4.091, 4.676, 18.575], [6.605, 6.622, 19.679], [1.129, 2.906, 21.843], [3.847, 2.913, 22.026], [9.278, 7.978, 18.277], [3.535, 1.269, 17.732], [2.643, 3.26, 17.945], [4.962, 8.166, 22.304], [4.964, 1.164, 22.305], [9.252, 4.165, 14.112], [1.088, 8.163, 23.802], [8.77, 4.659, 23.843], [3.47, 2.045, 15.806], [10.217, 8.162, 22.328], [5.531, 5.902, 13.457], [0.805, 8.273, 16.28], [8.362, 8.614, 16.6], [1.088, 1.164, 23.802], [8.774, 1.158, 23.844], [7.582, 0.927, 19.472], [9.102, 6.411, 22.033], [3.531, 4.663, 23.84], [3.928, 3.759, 12.234], [1.884, 0.026, 17.324], [5.109, 6.187, 15.489], [0.838, 2.404, 9.618], [8.0, 9.973, 14.26], [2.638, 4.631, 20.088], [2.192, 7.707, 14.672], [9.202, 1.333, 18.063], [8.201, 6.073, 18.645], [5.023, 3.491, 10.592], [9.998, 0.142, 15.973], [2.559, 1.283, 13.863], [7.899, 3.386, 18.506], [5.177, 1.143, 20.288], [3.862, 7.932, 16.125], [3.654, 5.886, 12.468], [7.692, 5.55, 13.504], [0.157, 2.866, 18.31], [6.719, 3.073, 16.226], [4.332, 9.367, 10.724], [2.837, 6.231, 18.176]]}, "structure_after_r2SCAN": {"cell_angstrom": [10.5, 10.5, 29.0], "elements": "Si Si Si O O Si O Si O O O O O Si O Si O Si O O O Si O O Si O O O O O Si Si Si O Si Si O Si O O O O Si O Si O O O O O Si Si O O O Si Si O O O Si O O Si O O O O O O O O Hf O O O Hf O O O O O O O O O O O Hf Hf O O O O Hf O Hf Hf Hf Hf Hf O O O O Hf O Hf O Hf Hf O O O O Hf O O Hf O Hf Hf Hf O O Hf Hf O Hf Hf O O O O Hf O O O O O O O O O O Lu O O O Lu Lu O Pm O Lu O O O Lu Lu O Pm O O", "tags": "10000010011110101010001000001111110011000001101000111111111011110110100012221221221222211111122111212121121212221121112221122111221221211122122111111111111111111111", "positions_angstrom": [[8.649, 10.826, 15.703], [4.351, 6.326, 8.738], [2.448, 8.462, 7.889], [2.838, 4.144, 6.049], [7.627, 9.33, 5.191], [5.653, 1.527, 7.638], [5.116, 0.863, 8.997], [7.677, 0.293, 5.886], [6.146, 0.677, 6.319], [1.413, 3.51, 14.797], [8.372, 8.097, 13.451], [4.113, 5.948, 10.317], [0.511, 7.154, 18.081], [7.079, 5.138, 5.991], [8.472, 10.02, 11.639], [1.261, 4.443, 6.299], [0.018, 6.948, 10.425], [0.442, 7.311, 6.24], [3.714, 8.537, 13.06], [1.574, 8.473, 6.506], [0.241, 3.421, 5.498], [9.214, 2.897, 5.814], [6.192, 9.466, 12.806], [8.537, 1.519, 5.155], [8.112, 7.9, 5.821], [5.745, 7.101, 8.58], [7.882, 7.853, 7.442], [10.353, 6.924, 7.69], [9.289, 4.093, 9.471], [2.098, 10.707, 14.729], [10.471, 7.807, 9.111], [9.425, 10.256, 10.383], [7.802, 9.517, 13.028], [9.404, 8.999, 9.349], [7.291, 6.694, 8.431], [4.309, 4.074, 6.727], [4.248, 0.736, 12.726], [1.205, 10.676, 16.079], [3.362, 9.729, 8.237], [4.557, 2.524, 7.04], [8.149, 4.062, 5.43], [8.451, 0.153, 7.303], [8.473, 1.536, 8.172], [0.459, 0.051, 10.788], [3.898, 10.457, 9.584], [7.405, 5.312, 7.583], [1.436, 8.48, 9.108], [3.285, 7.091, 7.803], [7.002, 2.208, 8.242], [9.685, 7.836, 5.387], [4.636, 9.72, 12.391], [8.336, 4.927, 10.472], [7.975, 6.407, 9.832], [1.456, 6.302, 12.563], [6.975, 4.24, 10.948], [10.571, 4.383, 15.234], [1.367, 1.395, 10.717], [8.867, 1.096, 9.65], [9.307, 5.318, 11.734], [4.376, 4.826, 8.162], [0.427, 5.801, 11.478], [7.851, 1.551, 16.42], [1.109, 4.637, 10.546], [0.395, 3.853, 9.321], [0.984, 4.418, 7.918], [2.878, 1.057, 10.151], [1.463, 2.09, 12.119], [9.368, 2.627, 7.412], [0.904, 5.39, 16.297], [7.318, 6.586, 5.257], [1.026, 5.926, 5.661], [5.529, 4.662, 5.802], [1.465, 10.76, 19.569], [4.258, 7.152, 21.928], [6.745, 1.906, 23.688], [4.258, 10.652, 21.93], [6.863, 3.39, 19.664], [6.787, 7.152, 21.731], [1.54, 7.148, 21.752], [5.946, 5.405, 19.979], [6.744, 5.404, 23.685], [3.945, 1.898, 23.748], [5.554, 3.367, 18.131], [9.185, 8.9, 23.751], [1.499, 5.399, 23.708], [6.745, 8.909, 23.681], [9.514, 3.645, 21.936], [7.976, 9.184, 19.3], [6.589, 10.711, 19.578], [4.325, 8.767, 18.08], [5.53, 8.884, 20.021], [5.112, 10.766, 18.054], [5.746, 7.226, 18.016], [6.787, 10.659, 21.727], [2.796, 7.149, 23.331], [3.221, 6.31, 14.776], [1.769, 7.188, 19.612], [2.852, 4.608, 15.869], [10.632, 1.897, 22.231], [10.003, 5.337, 18.006], [8.038, 10.65, 23.316], [2.774, 9.15, 19.317], [1.541, 10.65, 21.75], [9.465, 3.79, 16.302], [4.802, 5.174, 16.471], [2.796, 3.648, 23.331], [10.352, 10.629, 18.4], [10.629, 5.397, 22.234], [7.31, 5.851, 15.517], [8.037, 7.15, 23.318], [2.796, 10.649, 23.332], [9.514, 10.648, 21.934], [10.876, 8.819, 20.093], [0.374, 5.436, 20.002], [6.789, 3.648, 21.728], [1.814, 3.633, 19.691], [2.899, 1.884, 19.46], [0.412, 1.956, 20.172], [8.037, 3.646, 23.317], [3.945, 8.899, 23.747], [5.376, 5.402, 22.212], [4.452, 5.417, 18.506], [7.012, 7.369, 19.566], [1.542, 3.644, 21.749], [4.26, 3.651, 21.932], [9.687, 8.745, 18.096], [3.894, 1.969, 17.648], [3.008, 3.968, 17.871], [5.375, 8.903, 22.21], [5.377, 1.902, 22.211], [9.729, 5.086, 14.121], [1.5, 8.901, 23.708], [9.183, 5.396, 23.749], [3.811, 2.694, 15.739], [10.63, 8.9, 22.233], [5.73, 6.322, 13.351], [0.958, 9.096, 16.37], [8.601, 9.443, 16.546], [1.501, 1.901, 23.708], [9.187, 1.896, 23.75], [7.942, 1.676, 19.331], [9.515, 7.149, 21.939], [3.944, 5.401, 23.746], [3.891, 3.951, 12.595], [2.125, 0.831, 17.307], [5.419, 6.877, 15.363], [0.8, 2.312, 9.485], [8.184, 10.642, 14.168], [3.018, 5.353, 20.0], [2.482, 8.425, 14.858], [9.542, 2.086, 17.925], [8.587, 6.841, 18.507], [4.828, 3.654, 10.709], [10.235, 0.93, 15.873], [2.889, 2.071, 13.645], [8.23, 4.156, 18.411], [5.568, 1.873, 20.199], [4.178, 8.661, 16.101], [3.689, 6.203, 12.559], [7.941, 6.112, 13.497], [0.496, 3.593, 18.252], [7.042, 3.83, 16.306], [4.452, 9.485, 10.735], [3.22, 6.985, 18.123]]}, "notes_on_the_results": {"known_limit": "Where our DFT code holds a lanthanide's 4f shell in the core, it uses pslibrary's PAW files with an added f projector. That projector was set by agreement with VASP, so a repeat in VASP isn't wholly independent. "}, "run_times": ["melt and quench of 2 cells with the learned potential PET-MAD, 64 runs (164 atoms): 2,552 to 5,030 s each on 4 vCPUs (AMD EPYC, Intel Xeon).", "r²SCAN relaxation in our DFT code, 128 runs (164 atoms): 147 to 1,136 s each on 16 vCPUs (AMD EPYC, Intel Xeon).", "HSE06 single point in our DFT code, 4 runs (164 atoms): 464 to 1,301 s each on 16 vCPUs (AMD EPYC, Intel Xeon)."]}